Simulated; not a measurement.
{"formula": "Na2CoTe2F", "space_group": "P-3m1", "property": "optical response and colour of a metal", "method": {"name": "r²SCAN", "program": "dft", "known_error": "In our tests on 21 metals, its reflectance near 633 nm missed the measured one by 4 percentage points in the median, but by 19 to 28 in copper, TiN and AuAl₂, and in an earlier test by 38 in VN."}, "notes": ["The spectrum is that of independent particles, without local fields or spin–orbit coupling. The free electrons' damping isn't calculated, but taken as 0.1 eV. The transitions between bands are smeared by 0.1 eV, and their lifetimes, which would smooth peaks and dips, are left out.", "A reflectance is a flat surface's at normal incidence, and the colour is that of its mirror reflection in daylight. They and ε are means over polarisations. The film is free-standing and has that mean ε, and the sunlight is AM1.5G. The sphere is far smaller than the wavelength, and a value for a range is a mean over photon energy. The dip is the lowest clear local minimum from 390 to 750 nm, and its place is only rough.", "The remaining notes are on the crystal's structure and ground state.", "r²SCAN puts the magnetic metals Cr, Fe and Co too low in energy beside many of their compounds, so this crystal's energy above the hull may be too high."], "caution": "Some of these results are doubtful; see the notes after them.", "values": {"unscreened_plasma_energy_of_free_electrons_eV": null, "polarisation_of_plasmon_and_onset": "none, as they are those of the mean ε", "lowest_plasmon_eV": null, "interband_onset_eV": null, "reflectance_percent": {"450 nm": 28, "550 nm": 35, "633 nm": 41, "650 nm": 42}, "permittivity_at_633_nm": {"ε1": 2.9, "ε2": 13}, "dip_in_reflectance": {"wavelength_nm": 420, "reflectance_percent": 23}, "interband_ε2": {"0.5 eV": 0.02, "0.75 eV": 0.15, "1 eV": 5.9, "1.25 eV": 13, "1.5 eV": 12, "2 eV": 11, "3 eV": 4.4, "5 eV": 7.1}, "colour_CIELAB": {"L*": 66, "a*": 2, "b*": 11, "C*": 11}, "sunlight_absorbed_by_an_opaque_piece_percent": 64, "daylight_through_a_10_nm_film_percent": 46, "width_of_hyperbolic_range_eV": 0.0, "absorption_of_a_small_sphere_in_water_um2_per_um3": {"400 to 700 nm": 18, "700 to 1350 nm": 3.9}, "mean_interband_ε2_from_800_to_2500_nm": 6.4}, "structure": {"cell": {"a": 3.797, "c": 19.369}, "sites": [["Na", "1a", 0, 0, 0], ["Na", "1b", 0, 0, 0.5], ["Na", "2d", "1/3", "2/3", 0.1181], ["Co", "2d", "1/3", "2/3", 0.6912], ["Te", "2c", 0, 0, 0.2396], ["Te", "2d", "1/3", "2/3", 0.3781], ["F", "2d", "1/3", "2/3", 0.942]], "relaxed_in": "r²SCAN", "starting_structure": "a calculated one, made by putting other elements into a structure from the Materials Project or the Crystallography Open Database and relaxing it with the learned potential PET-OMat"}, "ground_state": {"method": "r²SCAN", "program": "dft", "energy_above_hull_meV_per_atom": 120, "magnetic_order": "none"}, "notes_on_the_results": {"notes": ["In this method it is a semimetal, whose few free carriers depend on how the Fermi level is smeared. Their plasma energy comes out about 0.9 eV (1.0 across c and 0.0 along c), which is too rough to count as a value, and the plasmon gets none either.", "Up to 8 eV, the mean ε₂ of the transitions between bands has local peaks of 13 at 1.4 eV, 14 at 1.9 eV, 5.6 at 3.6 eV and 7.0 at 5.2 eV. It is already over 1 at 0.3 eV, the lowest energy that is looked at, so no onset is given. But it falls under 1 higher up. Counting only energies below 5 eV, it stays there longest from 0.35 eV, and that stretch ends at 0.83 eV.", "At 633 nm, by axis, ε is 1.9 + 16i across c and 5.0 + 5.5i along c. Depending on the polarisation, it reflects 48% across c and 26% along c, a contrast of 22 points.", "Between 0.5 and 5 eV, a small sphere of it in water absorbs with its most prominent peak at 4.12 eV, where its cross-section for each volume is 40 μm² per μm³ and ε is 1.2 + 4.5i for the polarisation that absorbs most. The sphere's plasmon needs ε₁ near −3.5 and a small ε₂.", "From 6.96 eV to 8 eV, the highest that is looked at, ε₁ is negative for one polarisation and positive for another, and that is the widest of several such stretches. But to count as hyperbolic it has to be larger in size than ε₂ in both, and no such range is 0.05 eV wide. Within that stretch it comes nearest at 7.11 eV, where ε is 1.1 + 4.3i across c and −1.4 + 5.6i along c.", "The remaining notes are on the crystal's structure and ground state.", "The ground state's bands, in r²SCAN, touch or overlap only slightly, and that functional can close a real gap.", "Spin–orbit coupling takes the ground state's density of states at the Fermi level from 0.15 to 0.19 per eV per atom."]}, "run_times": {"this_property": ["r²SCAN single point with independent-particle optics (12 atoms, 288 k-points, 155 bands, k·p interpolation between the k-points): 2.6 min on 4 vCPUs (Intel Xeon)."]}}